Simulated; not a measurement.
{"formula": "NaCoMnCl6", "space_group": "C2/c", "property": "electric field gradients and quadrupole couplings", "method": {"name": "r²SCAN+U (U = 2.3 eV on Co and 1.7 eV on Mn)", "program": "dft", "known_error": "In our tests on 74 crystals, none a known magnet or with a U, 83 quadrupole couplings lay typically 10% from the measured ones, but small ones can be far off, and in four salts with nearly degenerate d orbitals Fe's Mössbauer splittings were mostly 1.6 to 3 times too large."}, "notes": ["The gradients are for atoms at rest. Vzz is the tensor's principal value of largest size. A coupling is the size of eQVzz/h, for the isotope's tabulated quadrupole moment Q (Stone, IAEA, INDC(NDS)-0833, 2021). A site's number counts its element's sites in the structure's order.", "The remaining notes are on the crystal's structure and ground state.", "In our tests on five chlorides and bromides, the gap in r²SCAN with a U was up to 1.5 eV too narrow.", "r²SCAN+U can choose the wrong magnetic order, or give one to a crystal that really has none."], "caution": "Some of these results are doubtful; see the notes after them.", "structure": {"cell": {"a": 6.445, "b": 10.575, "c": 12.248, "beta": 91.97}, "sites": [["Na", "4a", 0, 0, 0], ["Co", "4e", 0, 0.3188, 0.25], ["Mn", "4e", 0, 0.6614, 0.25], ["Cl", "8f", 0.1352, 0.4998, 0.8607], ["Cl", "8f", 0.1731, 0.1869, 0.8564], ["Cl", "8f", 0.1758, 0.1732, 0.3672]], "relaxed_in": "r²SCAN+U (U = 2.3 eV on Co and 1.7 eV on Mn)", "starting_structure": "a calculated one from the Alexandria database"}, "values": {"sites": {"Na": {"Vzz_1e21_V_per_m2": -0.78, "asymmetry": 0.29, "isotope": "23Na", "quadrupole_coupling_size_MHz": 1.97, "highest_NQR_line_MHz": 0.998}, "Co": {"Vzz_1e21_V_per_m2": 7.72, "asymmetry": 0.76, "isotope": "59Co", "quadrupole_coupling_size_MHz": 78.4, "highest_NQR_line_MHz": 15.8}, "Mn": {"Vzz_1e21_V_per_m2": -4.12, "asymmetry": 0.04, "isotope": "55Mn", "quadrupole_coupling_size_MHz": 32.9, "highest_NQR_line_MHz": 9.86}, "Cl1": {"Vzz_1e21_V_per_m2": 13.3, "asymmetry": 0.82, "Vzz_axis": "towards a neighbouring Mn", "isotope": "35Cl", "quadrupole_coupling_size_MHz": 26.4, "highest_NQR_line_MHz": 14.6}, "Cl2": {"Vzz_1e21_V_per_m2": 13.6, "asymmetry": 0.89, "Vzz_axis": "towards a neighbouring Mn", "isotope": "35Cl", "quadrupole_coupling_size_MHz": 26.9, "highest_NQR_line_MHz": 15.1}, "Cl3": {"Vzz_1e21_V_per_m2": -8.38, "asymmetry": 0.49, "isotope": "35Cl", "quadrupole_coupling_size_MHz": 16.6, "highest_NQR_line_MHz": 8.61}}}, "ground_state": {"method": "r²SCAN+U", "program": "dft", "energy_above_hull_meV_per_atom": 12, "magnetic_order": "ferrimagnetic", "kind_of_order_is_decided_in_this_method": false}, "notes_on_the_results": {"notes": ["By Löwdin's projections, Cl1's p orbital along the axis of Vzz holds 1.69 electrons, and the two across it 1.92 each on average; Cl2's p orbital along the axis of Vzz holds 1.70 electrons, and the two across it 1.92 each on average; Cl3's p orbital along the axis of Vzz holds 1.96 electrons, and the two across it 1.85 each on average. These counts move charge from anions to cations, so they compare only between sites with like neighbours, and to about 0.03 electron. In our tests such counts followed large changes of a gradient, but not always those of about 10%.", "The gradients are those of the magnetic state, whose order, uneven filling of the orbitals or slight distortion can give a site a gradient or an asymmetry that the structure's symmetry forbids. Where it makes a site's atoms differ, the largest is given. Vzz runs from −8.38 to −8.11 at Cl3. An NQR line leaves out the hyperfine field of that order, which would split it.", "Where the asymmetry is near 1, Vzz's sign and axis say little.", "The remaining notes are on the crystal's structure and ground state.", "The crystal's relaxation began in space group P-31c with 18 atoms in the primitive cell, and didn't keep that symmetry.", "The magnetic order is undecided, since the lowest states are too close to rank with confidence.", "The electrons with a U may settle in several states, and this is the lowest that a search found in this cell."]}, "run_times": {"this_property": ["r²SCAN+U single point with electric field gradients (36 atoms, 54 k-points, spin-polarised): 9.0 min on 16 vCPUs (Intel Xeon).", "r²SCAN+U single point (36 atoms, 54 k-points, spin-polarised): 7.7 min on 16 vCPUs (Intel Xeon).", "Together these used 4.4 vCPU-hours."]}}